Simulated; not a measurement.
{"formula": "La3RuAl3Si2", "space_group": "P-62m", "property": "plasma frequency and Fermi velocity", "method": {"name": "r²SCAN", "program": "The DFT code and BoltzTraP2 26.3.1", "known_error": "In our tests on 28 metals, its plasma frequencies missed the measured ones by 13% in the median and were mostly too high, most of all in the magnets Fe and FeSn, at 1.7 and 2.6 times the measured."}, "notes": ["BoltzTraP2 interpolated the bands from 96 irreducible k-points. The sums over the Fermi surface are at 300 K, without spin–orbit coupling. The plasma frequency is Drude's, unscreened. All electrons are taken to have one mean free path λ, which isn't calculated. Correlations that make electrons heavier are left out."], "structure": {"cell": {"a": 7.182, "c": 4.451}, "sites": [["La", "3f", 0.4093, 0, 0], ["Ru", "1a", 0, 0, 0], ["Al", "3g", 0.7785, 0, 0.5], ["Si", "2d", "1/3", "2/3", 0.5]], "relaxed_in": "r²SCAN", "starting_structure": "a calculated one from the Alexandria database"}, "values": {"plasma_frequency_eV": 2.74, "rms_fermi_velocity_1e5_m_per_s": 3.56, "resistivity_times_mean_free_path_1e-16_ohm_m2": 24.6, "lowest_plasma_frequency_eV": 2.52, "highest_plasma_frequency_eV": 3.13, "resistivity_times_mean_free_path_along_best_axis_1e-16_ohm_m2": 17.0, "resistivity_times_mean_free_path_along_worst_axis_1e-16_ohm_m2": 31.8}, "ground_state": {"method": "r²SCAN", "program": "dft", "energy_above_hull_meV_per_atom": 58, "magnetic_order": "none"}, "notes_on_the_results": {"notes": ["The plasma frequency is 2.52 eV in the ab plane and 3.13 along c, with a root mean square of 2.74. On their own k-mesh, these sums have 0.50 states per eV and atom at the Fermi level.", "The resistivity times λ is 31.8 × 10⁻¹⁶ Ω m² in the ab plane and 17.0 along c, with a harmonic mean of 24.6."]}, "run_times": {"this_property": ["r²SCAN single point with band energies, 2 runs (9 atoms, 324 k-points): 22 s (bands at 48 k-points) and 26 s (bands at 96 k-points) on 4 vCPUs (AMD EPYC).", "r²SCAN single point with band energies (9 atoms, 324 k-points, bands at 320 k-points): 17 s on 16 vCPUs (AMD EPYC).", "BoltzTraP2, band interpolation and Boltzmann transport, 2 runs (9 atoms, 6 bands): 4 s (48 irreducible k-points) and 4 s (96 irreducible k-points) on 4 vCPUs (AMD EPYC).", "Together these used 8.3 vCPU-minutes."]}}